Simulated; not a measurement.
{"formula": "Hg2Zn2OF6", "space_group": "Fd-3m", "property": "spin–orbit splittings at the band edges", "method": {"name": "r²SCAN with spin–orbit coupling", "program": "dft", "known_error": "In our tests on 11 semiconductors with no atom heavier than tellurium, r²SCAN's split-off energies were typically 5% under the measured ones (in Carrier and Wei, arXiv:cond-mat/0403409), while its gaps are usually too narrow, and its spin splittings have had only one test against measurement (Sakano et al., arXiv:1205.3005)."}, "notes": ["The bands, and so the gap, were made self-consistent with spin–orbit coupling, with no atom moved.", "The crystal has an inversion, which with time reversal keeps every level twofold, so no band's spins are split.", "The remaining notes are on the crystal's structure and ground state.", "The gap of a halide in r²SCAN is typically 25 to 35% too narrow, by our tests.", "With spin–orbit coupling a gap in r²SCAN is usually too narrow, so it needn't be nearer the real one than the gap without."], "caution": "Some of these results are doubtful; see the notes after them.", "structure": {"origin_choice": 2, "cell": {"a": 10.426}, "sites": [["Hg", "16c", 0, 0, 0], ["Zn", "16d", 0.5, 0.5, 0.5], ["O", "8a", 0.125, 0.125, 0.125], ["F", "48f", 0.4246, 0.125, 0.125]], "relaxed_in": "r²SCAN", "starting_structure": "a measured one from the Crystallography Open Database"}, "values": {"r²SCAN_gap_without_the_coupling_eV": 1.33, "r²SCAN_gap_with_the_coupling_eV": 1.15, "valence_top_at": "Γ", "conduction_bottom_at": "Γ", "valence_spin_splitting_meV": 0, "valence_spin_splitting_coefficient_α_eV_Å": 0, "conduction_spin_splitting_meV": 0, "conduction_spin_splitting_coefficient_α_eV_Å": 0}, "ground_state": {"method": "r²SCAN", "program": "dft", "energy_above_hull_meV_per_atom": 0, "magnetic_order": "none"}, "notes_on_the_results": {"notes": ["Without the coupling, the valence edge at Γ is a threefold level. With it, the second pair of levels there lies 146 meV lower than the first, and the third 176 meV lower. The closest fit to one threefold level has a split-off energy of 161 meV, with the reverse of the coupling's sign in p orbitals. That doesn't count as a value, since without the coupling another level lies only 50 meV beyond it, and may be among those pairs.", "Without the coupling, the conduction edge isn't a threefold level that lies clear of the other bands, so it gets no split-off energy."]}, "run_times": {"this_property": ["r²SCAN+SOC single point with band energies (22 atoms, 3×3×3 k-mesh, with a search for the band edges over many further k-points): 12 s on 16 vCPUs (AMD EPYC)."]}}